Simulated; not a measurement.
{"formula": "WSe2", "space_group": "P6_3/mmc", "property": "point defect", "of": {"defect": "interstitial Cl"}, "method": {"name": "DD-RSH-CAM supercell at one k-point, with the atoms relaxed from where r²SCAN+rVV10 left them after a search in PBEsol, and corrected for its size, with r²SCAN+rVV10's changes of energy in a larger supercell of 114 atoms", "program": "VASP 6.6.1, with our DFT code for the band gap and the permittivities, and pydefect 0.10.1 for the correction", "known_error": "This sort of defect wasn't checked systematically, but donors' levels deeper than 0.1 eV were 0.4 eV from measured ones on average, and anion vacancies' 0.2 eV; those tests had no larger supercell and no relaxation in the hybrid. This method failed a later check on impurities of many sorts, though it would have passed without the cases in Ge. It missed 6 of 24 measured levels, and we allowed at most a fifth. With each missed one put at a band edge, it was off by 19% of the gap on average, and a guess of mid-gap by 28%. That leaves out 82 more, which it hadn't settled or hadn't been run for. Of the 17 in hosts other than Ge it missed 3, and was off by 14%, against that guess's 25%."}, "notes": ["Charges from +1 to −1 were calculated, in a supercell of 54 atoms whose images lie 9.9 Å apart. There, at one mean-value k-point, away from Γ, VASP relaxed twelve defect structures with PBEsol, and then, with r²SCAN+rVV10, the best at each charge that the defect held. A relaxation stops, often at its first step in the second functional, once it is predicted to gain under 4 meV more in the first or 8 meV in the second, and that gain is counted. One that runs out of steps may have up to 50 meV left. The size correction (after Kumagai and Oba) uses a static permittivity of 6.4 to 14.6 by axis.", "Only its likeliest places were calculated, so a lower one may have been missed. Only the nearest neighbours are listed, so longer bonds may be left out.", "The remaining notes are on the crystal's structure and ground state.", "The gap in r²SCAN+rVV10 is typically 20 to 30% too narrow, by our tests."], "values": {"host_band_gap_eV": 1.52, "stable_charges": [1, -1], "transition_levels": [{"charges": "+1/-1", "above_valence_band_eV": 0.3, "below_conduction_band_eV": 1.22}]}, "structure": {"cell": {"a": 3.3, "c": 13.149}, "sites": [["W", "2c", "1/3", "2/3", 0.25], ["Se", "4f", "1/3", "2/3", 0.6233]], "relaxed_in": "r²SCAN+rVV10", "starting_structure": "a measured one from the Crystallography Open Database"}, "ground_state": {"method": "r²SCAN+rVV10", "program": "our DFT code", "energy_above_hull_meV_per_atom": 0, "magnetic_order": "none"}, "notes_on_the_results": {"notes": ["VASP then relaxed the perfect cell and two of the defect's structures in DD-RSH-CAM, on the same lattice but without dispersion forces. The perfect cell's atoms moved by up to 0.02 Å, which gained 0.21 eV, and the defect's structures were given the same moves beforehand. The valence-band top is the perfect cell's highest level, moved by r²SCAN's step from its k-point to the true top. The gap of 1.52 eV is DD-RSH-CAM's by our DFT code on r²SCAN's structure, plus the 0.02 eV by which relaxing widened it at the cell's k-point. These values leave out spin–orbit coupling, which narrows the ground state's gap by 0.08 eV. DD-RSH-CAM's share of exact exchange falls from 100% at short range to 8% at long range, which is the inverse of the crystal's electronic permittivity, and is half way between at 0.4 Å. Where a band edge is made of d levels whose shell isn't full, DD-RSH-CAM's gap can be far too wide: by 1 to 3 eV in the monoxides from MnO to NiO (Liu et al., 2020, J. Phys.: Condens. Matter 32, 015502). In our tests it is 0.7 eV too wide in TiO₂, whose shell is empty, and in LiCoO₂, whose cobalt has no moment, it is 6.5 eV where HSE06 gives 4.2.", "With r²SCAN+rVV10, VASP also relaxed the states that are stable or nearly so in a larger supercell, of 114 atoms whose images lie 14.4 Å apart, and corrected them likewise. That changed their energies by 0.00 eV at +1 and +0.19 eV at −1. DD-RSH-CAM wasn't run in that cell, and its energies at those charges are given the same changes.", "As the Fermi level rises through the gap, the defect's charge goes from +1 to −1. (+1/−1) lies 0.30 eV above the valence-band top and 1.22 eV below the conduction-band bottom. It takes more than one electron at once (negative U), and there the charge 0 lies 0.20 eV higher by a hydrogen-like estimate.", "Counting from the valence-band top, the study from r²SCAN+rVV10's energies, in HSE06's gap of 1.5 eV, has (+1/−1) at 0.20 eV. That puts (+1/−1) 1.30 eV below HSE06's conduction-band bottom.", "At a charge of −1, it has 6 Se at 2.73 Å. At a charge of +1, it has 1 Se at 2.08 Å.", "The defect's own relaxation in DD-RSH-CAM gained 0.03 eV at +1 and 0.01 eV at −1.", "The functionals r²SCAN+rVV10, HSE06 and DD-RSH-CAM agree that this defect can turn positive (a donor level) or negative (an acceptor level), and that it is stable at a charge of +1 and −1. A level counts here however deep it is, and needn't dope the crystal. The one level that can be compared is (+1/−1): r²SCAN+rVV10, HSE06 and DD-RSH-CAM put it 13%, 16% and 20% of the way up their gaps, and differ by 7% of the gap. These results aren't independent: each hybrid starts from r²SCAN+rVV10's structures and spins and tries no other charge, and r²SCAN+rVV10 takes HSE06's band edges.", "Across a series of dopants between the atoms in this crystal, r²SCAN+rVV10, HSE06 and DD-RSH-CAM mostly agree on the trend of the levels that all three give as values. Among 8 dopants, 18 pairs of those levels have the same charges and lie at least 5% of the gap apart in some functional, and all three put 17 of these pairs in the same order. That leaves out any level that one of them doesn't settle, on which they may agree less. On whether a dopant can turn positive, negative, both or neither anywhere in the gap, they agree for 10 of the 11 whose stable charges all three give."]}, "run_times": {"this_property": ["Our DFT code, r²SCAN DFPT permittivity and Born charges with their ground state (6 atoms, 128 k-points, further k-points of its own for the field's response): 41 s on 4 vCPUs (Intel Xeon).", "Our DFT code, RPA@r²SCAN dielectric matrix at one q-point with its ground state (6 atoms, 9 k-points, 1,113 empty bands, 150 eV screening cutoff): 21 s on 16 vCPUs (Intel Xeon).", "Our DFT code, DD-RSH-CAM single point (6 atoms, 128 k-points): 33 s on 16 vCPUs (Intel Xeon).", "Our DFT code, DD-RSH-CAM's screened stand-in single point with band energies (6 atoms, 128 k-points, bands at 3 k-points): 23 s on 16 vCPUs (AMD EPYC).", "Our DFT code, r²SCAN single point, 2 runs (6 atoms): 4 s (363 k-points) and 6 s (98 k-points) on 4 vCPUs.", "Our DFT code, r²SCAN single point with band energies, 3 runs (6 atoms): from 4 s (98 k-points, bands at 27 k-points) to 15 s (243 k-points, bands at 4 k-points) on 4 vCPUs, summing to 28 s.", "Our DFT code, HSE06 single point with band energies (6 atoms, 128 k-points, bands at 3 k-points): 21 s on 16 vCPUs (AMD EPYC).", "Our DFT code, r²SCAN DFPT Γ-point phonons, permittivity and Born charges with their ground state (6 atoms, 128 k-points, further k-points of its own for the field's response): 44 s on 4 vCPUs (AMD EPYC 9R45).", "pydefect, finite-size charge corrections, 16 runs: 2 to 3 s each on 4 vCPUs, summing to 41 s.", "Its runs, timed or not, include those on the perfect crystal, and the semilocal search for the defect's structures."]}}